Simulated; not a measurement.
{"formula": "Sr3Mg2Cu4", "space_group": "C2/m", "property": "plasma frequency and Fermi velocity", "method": {"name": "r²SCAN", "program": "The DFT code and BoltzTraP2 26.3.1", "known_error": "In our tests on 28 metals, its plasma frequencies missed the measured ones by 13% in the median and were mostly too high, most of all in the magnets Fe and FeSn, at 1.7 and 2.6 times the measured."}, "notes": ["BoltzTraP2 interpolated the bands from 5429 irreducible k-points. The sums over the Fermi surface are at 300 K, without spin–orbit coupling. The plasma frequency is Drude's, unscreened. All electrons are taken to have one mean free path λ, which isn't calculated. Correlations that make electrons heavier are left out."], "structure": {"cell": {"a": 11.27, "b": 4.371, "c": 9.169, "beta": 98.98}, "sites": [["Sr", "2a", 0, 0, 0], ["Sr", "4i", 0.3733, 0, 0.622], ["Mg", "4i", 0.3239, 0, 0.2183], ["Cu", "4i", 0.0774, 0, 0.6206], ["Cu", "4i", 0.2616, 0, 0.932]], "relaxed_in": "r²SCAN", "starting_structure": "a calculated one from the Alexandria database"}, "values": {"plasma_frequency_eV": 4.04, "rms_fermi_velocity_1e5_m_per_s": 5.49, "resistivity_times_mean_free_path_1e-16_ohm_m2": 18.2, "lowest_plasma_frequency_eV": 2.65, "highest_plasma_frequency_eV": 4.87, "resistivity_times_mean_free_path_along_best_axis_1e-16_ohm_m2": 13.5, "resistivity_times_mean_free_path_along_worst_axis_1e-16_ohm_m2": 36.1}, "ground_state": {"method": "r²SCAN", "program": "dft", "energy_above_hull_meV_per_atom": 64, "magnetic_order": "none"}, "notes_on_the_results": {"notes": ["The plasma frequency is 4.87 eV along b, 4.27 at 11° from the normal to the ab plane and 2.65 at 11° from a, with a root mean square of 4.04. On their own k-mesh, these sums have 0.51 states per eV and atom at the Fermi level.", "The resistivity times λ is 13.5 × 10⁻¹⁶ Ω m² along b, 15.8 at 9° from the normal to the ab plane and 36.1 at 9° from a, with a harmonic mean of 18.2."]}, "run_times": {"this_property": ["r²SCAN single point with band energies, 14 runs (9 atoms, 200 k-points): from 13 s (bands at 112 k-points) to 33 s (bands at 1,086 k-points) on 16 vCPUs (AMD EPYC), summing to 5.9 min.", "BoltzTraP2, band interpolation and Boltzmann transport, 4 runs (9 atoms, 6 bands): from 4 s (112 irreducible k-points) to 14 s (1,876 irreducible k-points) on 4 vCPUs (Intel Xeon), summing to 28 s.", "BoltzTraP2, band interpolation and Boltzmann transport (9 atoms, 6 bands, 5,429 irreducible k-points): 70 s on 32 vCPUs (AMD EPYC).", "Together these used 2.2 vCPU-hours."]}}